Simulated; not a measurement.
{"material": "amorphous SiO₂/largely crystalline HfO₂ with an oxide layer of 75% In and 25% Ta", "family": "dipole layers between amorphous silica and largely crystalline hafnia", "design": {"dopant": "Ta", "codopant": "In", "share": 75}, "added_cations_1e14_per_cm2": {"In": 5.44, "Ta": 1.81}, "method": "Learned potentials made this structure. NEP89 quenched the two films, and PET-MAD relaxed them, and then, with every mass set to 25 u, melted the middle of the stack at 5000 K, held it at 3200 K for 4.5 ps, cooled it to 1400 K in 9 ps and then to 100 K, and relaxed it. r²SCAN at 500 eV (PAW, Γ point, dipole correction) then relaxed it for up to 12 steps, towards 0.12 eV/Å. Atoms tagged 0 stayed where the potentials put them, and those tagged 2 moved as one body. The undoped stacks' and crystalline oxides' values were calculated beforehand in the DFT code, with the same PAW files. A threshold shift is the vacuum step of a blank, which is the same stack with a layer of HfO₂, less this stack's.", "check_against_measurements": "This method missed its check: for six elements, differences between mean shifts were 0.32 V off, where 0.25 was allowed and predicting no change gives 0.44. That supports a large change's direction, and not its size. The other quantities are unchecked. No measured shift was compared for In.", "limits": "There is no silicon channel, gate metal or fixed charge, and the layer was put at the interface by hand. The potentials have no explicit long-range electrostatics. PET-MAD's energies favour large dipoles more than r²SCAN's do, so it probably exaggerates differences between layers. The slab's free faces can set its gap. The melt's height is fixed by an assumed volume for each oxide, which the added thickness mostly repeats.", "note": "This is one small glass. Its step scatters from glass to glass by 0.6 to 1.2 V, depending on the layer, so only the mean of many is a prediction. A state's shares are as the DFT code divides it among the atoms, and another division would give other shares.", "zero_of_the_shifts": "The blank only adds HfO₂ to HfO₂, which should shift nothing, yet its vacuum step lies 0.26 ± 0.05 V from that of the stack with no layer, for an unknown cause. So the zero of these shifts is unsure by about that much, and those from the blank were mostly more negative than the measured ones. This layer's mean shift is negative from the blank and positive from the stack with no layer, so the calculation doesn't show which way it moves a threshold.", "threshold_shift_of_all_cells_V": {"mean": -0.159, "standard_error": 0.066, "cells": 127, "mean_from_the_stack_with_no_layer": 0.106}, "r2SCAN": {"vacuum_step_hafnia_less_silica_eV": -1.698, "slab_gap_eV": 2.821, "highest_filled_state_shares": {"Si": 0.01, "O": 0.94, "Hf": 0.01, "In": 0.05, "Ta": 0.0}, "lowest_empty_state_shares": {"Si": 0.03, "O": 0.55, "Hf": 0.04, "In": 0.35, "Ta": 0.03}, "threshold_shift_V": -0.215, "largest_force_left_eV_per_angstrom": 0.099, "dopants": {"In": {"effective_coordination_number": 4.61, "oxygen_bond_angstrom": 2.14, "share_of_its_oxygens_on_Si": 0.43, "share_of_its_oxygens_on_Hf": 0.43}, "Ta": {"effective_coordination_number": 4.85, "oxygen_bond_angstrom": 1.948, "share_of_its_oxygens_on_Si": 0.0, "share_of_its_oxygens_on_Hf": 0.64}}, "Si_O_Si_bridges": 43, "oxygens_on_one_Si": 10, "O_O_bonds": 0}, "structure_from_the_learned_potentials": {"cell_angstrom": [10.5, 10.5, 29.0], "elements": "Si Si O O O O Si Si O Si Si Si O O Si O O O O O Si Si Si O Si Si O O Si Si O Si O O O O O Si Si O O O O O O O O O O O Si O Si O O O Si O O O Si O O O O O O O O Si Si O O O O O O O O Hf Hf O Hf Hf O O Hf O O Hf Hf O O O Hf O O O O O O O Hf O O Hf Hf Hf Hf O O Hf Hf O O O Hf Hf O O O O O O Hf O O Hf Hf O O O O Hf O O Hf O O O Hf O Hf O O In Ta O O O In O O O O In In O O In In O O O O Ta", "tags": "0101000101110111110101010110000011101111000110111011010110100001100110101222221122222221122112121212111111122221122122211121221212122111112211111111111111111111111111", "positions_angstrom": [[0.085, 1.847, 6.191], [0.964, 8.007, 9.156], [5.733, 1.923, 8.854], [1.462, 3.135, 11.428], [9.48, 2.924, 5.56], [9.494, 8.159, 6.131], [8.336, 3.964, 6.187], [2.657, 8.258, 16.587], [6.788, 7.422, 5.901], [3.063, 2.78, 11.308], [6.922, 1.996, 9.968], [3.687, 0.217, 12.685], [6.843, 3.628, 5.612], [3.235, 6.78, 11.554], [4.4, 7.9, 11.22], [3.872, 3.502, 12.506], [5.784, 7.217, 11.648], [7.699, 7.199, 13.373], [8.656, 5.58, 6.083], [1.554, 7.137, 13.376], [0.212, 9.227, 6.482], [0.232, 4.129, 11.096], [4.4, 2.756, 8.459], [9.349, 4.03, 11.988], [8.275, 7.118, 6.563], [8.749, 7.078, 9.656], [1.201, 8.259, 10.778], [4.267, 8.167, 5.12], [3.259, 9.254, 5.87], [3.869, 7.798, 8.238], [1.657, 8.867, 5.759], [5.261, 3.991, 5.873], [7.582, 1.306, 13.95], [8.205, 5.748, 10.345], [1.392, 8.903, 15.846], [4.216, 2.88, 5.248], [3.994, 9.227, 12.076], [6.724, 0.591, 12.818], [6.34, 6.4, 12.934], [3.614, 3.214, 9.812], [1.594, 2.156, 5.642], [10.28, 0.24, 5.995], [2.362, 7.375, 8.666], [4.608, 8.123, 9.634], [9.737, 8.683, 13.227], [8.092, 7.309, 8.183], [8.383, 1.598, 9.343], [3.247, 1.157, 11.429], [7.088, 3.518, 10.44], [3.715, 9.208, 7.441], [7.915, 4.534, 11.36], [8.566, 8.188, 10.845], [5.203, 6.975, 5.799], [6.882, 4.935, 12.528], [8.313, 3.641, 7.768], [7.206, 9.57, 12.616], [8.354, 8.445, 12.471], [0.012, 2.103, 7.793], [10.291, 6.911, 9.171], [4.516, 6.73, 7.239], [3.172, 1.799, 5.919], [5.078, 5.465, 5.173], [3.427, 1.845, 7.53], [0.824, 5.639, 11.301], [10.148, 3.743, 9.636], [3.462, 0.288, 5.363], [4.916, 3.97, 7.486], [3.242, 6.808, 16.179], [6.656, 1.142, 11.29], [9.313, 2.744, 8.661], [1.6, 6.991, 11.743], [0.502, 9.185, 8.101], [2.662, 0.763, 18.204], [4.296, 4.23, 22.067], [1.82, 2.474, 23.825], [4.629, 5.979, 23.879], [9.878, 2.472, 23.88], [1.82, 5.977, 23.826], [7.98, 0.561, 18.123], [9.262, 5.967, 18.498], [3.186, 9.476, 22.352], [7.068, 9.478, 23.824], [5.774, 7.725, 23.454], [0.522, 4.222, 23.455], [4.296, 0.727, 22.068], [1.768, 7.727, 21.866], [0.521, 7.723, 23.453], [5.879, 6.017, 16.736], [3.689, 9.503, 16.569], [0.524, 0.722, 23.455], [8.437, 9.475, 22.352], [0.348, 2.529, 19.858], [8.0, 4.242, 18.415], [9.548, 0.724, 22.067], [4.145, 2.352, 18.341], [7.019, 7.723, 21.867], [5.621, 9.494, 20.123], [1.82, 9.474, 23.825], [0.528, 5.753, 15.63], [7.07, 5.978, 23.826], [3.931, 2.103, 16.265], [9.068, 9.03, 16.265], [6.628, 4.139, 19.861], [0.073, 4.242, 17.963], [6.337, 9.485, 15.853], [1.358, 7.624, 19.798], [1.524, 4.25, 19.714], [3.185, 5.979, 22.352], [5.771, 0.725, 23.454], [4.628, 9.475, 23.879], [7.066, 2.474, 23.824], [4.122, 9.573, 18.658], [9.36, 9.383, 18.394], [9.879, 5.973, 23.877], [1.768, 4.226, 21.869], [5.092, 7.817, 18.38], [8.435, 2.472, 22.353], [8.436, 5.974, 22.352], [4.626, 2.479, 23.88], [8.156, 9.442, 20.162], [2.915, 2.598, 20.069], [0.346, 9.433, 19.915], [9.546, 4.221, 22.068], [8.166, 2.354, 20.128], [3.186, 2.478, 22.352], [7.018, 0.725, 21.868], [10.448, 0.676, 18.154], [5.771, 4.227, 23.456], [9.297, 2.369, 18.383], [7.016, 4.227, 21.869], [8.107, 6.023, 20.23], [1.769, 0.728, 21.867], [9.547, 7.724, 22.065], [6.623, 7.699, 19.819], [8.145, 2.612, 16.579], [2.834, 5.972, 20.083], [6.748, 0.672, 19.763], [0.262, 5.857, 19.98], [4.297, 7.727, 22.066], [9.878, 9.473, 23.879], [1.361, 0.724, 19.745], [2.547, 7.989, 18.21], [4.368, 5.949, 18.035], [5.555, 5.836, 19.764], [5.233, 6.399, 14.072], [10.407, 7.782, 14.937], [7.042, 4.309, 16.515], [2.862, 4.34, 15.006], [5.446, 3.961, 17.916], [5.13, 0.782, 13.308], [2.39, 0.678, 15.932], [5.28, 0.7, 18.278], [8.333, 5.745, 16.341], [2.676, 0.444, 13.901], [1.033, 2.469, 16.004], [7.708, 0.487, 15.852], [7.138, 7.693, 16.187], [2.871, 9.549, 20.251], [10.44, 7.598, 18.223], [4.403, 2.859, 14.378], [3.242, 6.173, 14.136], [5.58, 2.446, 19.979], [2.712, 4.369, 17.892], [7.888, 7.664, 18.258], [6.134, 3.763, 15.045], [1.424, 4.254, 16.3]]}, "structure_after_r2SCAN": {"cell_angstrom": [10.5, 10.5, 29.0], "elements": "Si Si O O O O Si Si O Si Si Si O O Si O O O O O Si Si Si O Si Si O O Si Si O Si O O O O O Si Si O O O O O O O O O O O Si O Si O O O Si O O O Si O O O O O O O O Si Si O O O O O O O O Hf Hf O Hf Hf O O Hf O O Hf Hf O O O Hf O O O O O O O Hf O O Hf Hf Hf Hf O O Hf Hf O O O Hf Hf O O O O O O Hf O O Hf Hf O O O O Hf O O Hf O O O Hf O Hf O O In Ta O O O In O O O O In In O O In In O O O O Ta", "tags": "0101000101110111110101010110000011101111000110111011010110100001100110101222221122222221122112121212111111122221122122211121221212122111112211111111111111111111111111", "positions_angstrom": [[0.085, 1.847, 6.191], [0.958, 7.995, 9.132], [5.733, 1.923, 8.854], [1.473, 3.068, 11.414], [9.48, 2.924, 5.56], [9.494, 8.159, 6.131], [8.336, 3.964, 6.187], [2.667, 8.187, 16.341], [6.788, 7.422, 5.901], [3.075, 2.764, 11.236], [6.95, 1.937, 9.921], [3.732, 0.194, 12.552], [6.843, 3.628, 5.612], [3.279, 6.751, 11.497], [4.453, 7.867, 11.168], [3.897, 3.505, 12.408], [5.839, 7.162, 11.552], [7.748, 7.155, 13.319], [8.656, 5.58, 6.083], [1.577, 7.08, 13.294], [0.212, 9.227, 6.482], [0.268, 4.092, 11.092], [4.4, 2.756, 8.459], [9.41, 4.041, 12.019], [8.275, 7.118, 6.563], [8.773, 7.018, 9.62], [1.199, 8.241, 10.752], [4.267, 8.167, 5.12], [3.259, 9.254, 5.87], [3.869, 7.798, 8.238], [1.657, 8.867, 5.759], [5.261, 3.991, 5.873], [7.676, 1.244, 13.769], [8.24, 5.683, 10.308], [1.392, 8.853, 15.626], [4.216, 2.88, 5.248], [4.038, 9.189, 12.01], [6.754, 0.514, 12.702], [6.387, 6.369, 12.848], [3.591, 3.264, 9.764], [1.594, 2.156, 5.642], [10.28, 0.24, 5.995], [2.362, 7.375, 8.666], [4.646, 8.133, 9.598], [9.771, 8.67, 13.131], [8.092, 7.309, 8.183], [8.399, 1.552, 9.278], [3.332, 1.146, 11.295], [7.166, 3.419, 10.486], [3.715, 9.208, 7.441], [7.976, 4.486, 11.35], [8.59, 8.136, 10.791], [5.203, 6.975, 5.799], [6.923, 4.902, 12.492], [8.313, 3.641, 7.768], [7.192, 9.477, 12.539], [8.385, 8.41, 12.4], [0.012, 2.103, 7.793], [10.313, 6.868, 9.127], [4.516, 6.73, 7.239], [3.172, 1.799, 5.919], [5.078, 5.465, 5.173], [3.427, 1.845, 7.53], [0.897, 5.591, 11.221], [10.138, 3.716, 9.655], [3.462, 0.288, 5.363], [4.916, 3.97, 7.486], [3.244, 6.723, 15.966], [6.664, 0.997, 11.167], [9.313, 2.744, 8.661], [1.632, 6.961, 11.671], [0.502, 9.185, 8.101], [2.617, 0.648, 17.976], [4.218, 4.127, 21.807], [1.742, 2.371, 23.564], [4.55, 5.876, 23.618], [9.8, 2.369, 23.619], [1.742, 5.874, 23.565], [7.944, 0.461, 17.871], [9.222, 5.87, 18.243], [3.108, 9.373, 22.091], [6.99, 9.375, 23.563], [5.696, 7.622, 23.193], [0.444, 4.119, 23.194], [4.218, 0.624, 21.808], [1.69, 7.624, 21.606], [0.443, 7.62, 23.193], [5.902, 5.898, 16.537], [3.7, 9.422, 16.324], [0.446, 0.62, 23.194], [8.358, 9.372, 22.091], [0.295, 2.426, 19.618], [7.981, 4.143, 18.173], [9.47, 0.621, 21.806], [4.097, 2.254, 18.118], [6.941, 7.62, 21.606], [5.574, 9.388, 19.865], [1.742, 9.372, 23.564], [0.509, 5.656, 15.44], [6.992, 5.875, 23.566], [3.84, 1.998, 16.087], [9.068, 8.969, 16.057], [6.586, 4.027, 19.598], [0.045, 4.133, 17.729], [6.351, 9.391, 15.546], [1.313, 7.518, 19.535], [1.469, 4.15, 19.466], [3.107, 5.876, 22.092], [5.693, 0.622, 23.194], [4.55, 9.373, 23.618], [6.988, 2.372, 23.563], [4.084, 9.474, 18.419], [9.322, 9.28, 18.167], [9.801, 5.87, 23.616], [1.69, 4.123, 21.608], [5.042, 7.707, 18.124], [8.357, 2.37, 22.092], [8.358, 5.871, 22.091], [4.548, 2.376, 23.62], [8.097, 9.337, 19.91], [2.851, 2.486, 19.834], [0.291, 9.32, 19.674], [9.468, 4.118, 21.808], [8.109, 2.253, 19.872], [3.108, 2.375, 22.091], [6.94, 0.622, 21.607], [10.417, 0.573, 17.909], [5.693, 4.124, 23.195], [9.277, 2.273, 18.141], [6.938, 4.124, 21.608], [8.046, 5.929, 19.969], [1.69, 0.625, 21.606], [9.469, 7.622, 21.804], [6.57, 7.588, 19.552], [8.169, 2.518, 16.332], [2.769, 5.881, 19.835], [6.695, 0.572, 19.505], [0.202, 5.754, 19.726], [4.219, 7.625, 21.805], [9.8, 9.37, 23.618], [1.309, 0.611, 19.502], [2.493, 7.951, 17.958], [4.356, 5.825, 17.766], [5.503, 5.719, 19.504], [5.273, 6.423, 13.976], [10.406, 7.672, 14.797], [7.063, 4.184, 16.269], [2.859, 4.25, 14.834], [5.439, 3.824, 17.659], [5.172, 0.747, 13.201], [2.279, 0.567, 15.747], [5.24, 0.606, 18.036], [8.331, 5.639, 16.082], [2.7, 0.473, 13.733], [0.965, 2.371, 15.772], [7.774, 0.334, 15.621], [7.084, 7.582, 15.907], [2.816, 9.454, 20.005], [10.403, 7.492, 17.962], [4.373, 2.72, 14.237], [3.295, 6.044, 13.933], [5.525, 2.347, 19.75], [2.682, 4.256, 17.666], [7.841, 7.568, 17.992], [6.115, 3.639, 14.829], [1.389, 4.141, 16.074]]}, "run_times": ["melt and quench of 2 cells with the learned potential PET-MAD, 64 runs (166 atoms): 2,047 to 6,101 s each on 4 vCPUs (AMD EPYC, Intel Xeon).", "r²SCAN relaxation, 128 runs (166 atoms): 127 to 1,337 s each on 16 vCPUs (AMD EPYC, Intel Xeon).", "HSE06 single point, 4 runs (166 atoms): 655 to 1,292 s each on 16 vCPUs (AMD EPYC, Intel Xeon)."]}